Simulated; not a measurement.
{"series": "added H, on bare Mo(110)", "what_changes": "the coverage", "about": "These values are gathered from the members' own records, and the series may have further members that aren't given here. A pair of members is compared in the methods that have both. The methods disagree on it if two put it in opposite orders, each by more than any stated margin, and it's otherwise too close to tell if one is within that margin. Signs are counted likewise. A percentage is null where the mean size is within the margin. Agreement between methods doesn't show that they're right.", "quantities": [{"quantity": "the mean energy of 1/2 H₂(g) → H(surface), in eV", "methods_and_checks": ["r²SCAN+rVV10, on the lowest structures that a search on learned potentials and DFT's relaxations found. A mean or a change counts from the starting surface. RPBE and rev-vdW-DF2 are single points on the r²SCAN+rVV10 structures and lattice, and of those only rev-vdW-DF2 has dispersion. The cell keeps the untreated lattice, so a modified layer can be strained. Energies have no zero-point, thermal or spin–orbit terms, and none is a barrier. Against measurements, r²SCAN+rVV10 overbound atoms on metals by a mean 12% of their bonds (28% for halogens), where RPBE erred by 5%, and its shifts of levels were off by 38%. Both missed our marks."], "members": [{"member": "1.2 per nm², or 1/12 for each (1×1) cell of the unreconstructed face", "note": "The added atoms lie on the surface, and break none of its back bonds.", "r²SCAN+rVV10": -0.8, "RPBE": -0.58, "rev-vdW-DF2": -0.7}, {"member": "3.6 per nm², or 1/4 for each (1×1) cell of the unreconstructed face", "note": "The added atoms lie on the surface, and break none of its back bonds.", "r²SCAN+rVV10": -0.83, "RPBE": -0.59, "rev-vdW-DF2": -0.71}, {"member": "4.8 per nm², or 1/3 for each (1×1) cell of the unreconstructed face", "note": "The added atoms lie on the surface, and break none of its back bonds.", "r²SCAN+rVV10": -0.83, "RPBE": -0.59, "rev-vdW-DF2": -0.72}, {"member": "7.2 per nm², or 1/2 for each (1×1) cell of the unreconstructed face", "note": "The added atoms lie on the surface, and break none of its back bonds.", "r²SCAN+rVV10": -0.84, "RPBE": -0.61, "rev-vdW-DF2": -0.73}, {"member": "10.7 per nm², or 3/4 for each (1×1) cell of the unreconstructed face", "note": "The added atoms lie on the surface, and break none of its back bonds.", "r²SCAN+rVV10": -0.82, "RPBE": -0.58, "rev-vdW-DF2": -0.71}, {"member": "14.3 per nm², or 1 for each (1×1) cell of the unreconstructed face", "note": "The added atoms lie on the surface, and break none of its back bonds.", "r²SCAN+rVV10": -0.81, "RPBE": -0.57, "rev-vdW-DF2": -0.7}, {"member": "21.5 per nm², or 3/2 for each (1×1) cell of the unreconstructed face", "note": "The added atoms lie on the surface, and break none of its back bonds.", "r²SCAN+rVV10": -0.54, "RPBE": -0.32, "rev-vdW-DF2": -0.46}, {"member": "28.6 per nm², or 2 for each (1×1) cell of the unreconstructed face", "note": "Back bonds broken in the cell: 4. Added atoms that lie beneath a neighbour: 4. Atoms other than H, N, O, S and halogens that lie over 1.2 Å from the starting places that they best match: 1 Mo (up to 1.5 Å). DFT also reached a lower structure, which doesn't count, as there added atoms have paired up. The lowest that doesn't count lies 0.07 eV a cell below this one (under 1% of the first reaction's size).", "r²SCAN+rVV10": -0.36, "RPBE": -0.15, "rev-vdW-DF2": -0.29}], "agreement": {"margin": 0.03, "all methods": {"on_each_member's_sign": {"agree": 8, "disagree": 0}, "on_each_pair's_order": {"agree": 13, "disagree": 0, "too_close_to_tell": 15}}, "RPBE against r²SCAN+rVV10": {"on_each_member's_sign": {"agree": 8, "disagree": 0}, "on_each_pair's_order": {"agree": 13, "disagree": 0, "too_close_to_tell": 15}, "mean_difference": 0.23, "mean_absolute_difference_as_percent_of_the_mean_size": 31.6, "mean_absolute_difference_in_changes_between_members_as_percent_of_their_mean_size": 7.7}, "rev-vdW-DF2 against r²SCAN+rVV10": {"on_each_member's_sign": {"agree": 8, "disagree": 0}, "on_each_pair's_order": {"agree": 13, "disagree": 0, "too_close_to_tell": 15}, "mean_difference": 0.101, "mean_absolute_difference_as_percent_of_the_mean_size": 13.9, "mean_absolute_difference_in_changes_between_members_as_percent_of_their_mean_size": 10.8}}}, {"quantity": "the change of the work function, in eV", "methods_and_checks": [{"for": ["1.2 per nm², or 1/12 for each (1×1) cell of the unreconstructed face", "3.6 per nm², or 1/4 for each (1×1) cell of the unreconstructed face", "4.8 per nm², or 1/3 for each (1×1) cell of the unreconstructed face", "7.2 per nm², or 1/2 for each (1×1) cell of the unreconstructed face", "10.7 per nm², or 3/4 for each (1×1) cell of the unreconstructed face", "14.3 per nm², or 1 for each (1×1) cell of the unreconstructed face", "21.5 per nm², or 3/2 for each (1×1) cell of the unreconstructed face"], "about": "r²SCAN+rVV10, on the lowest structures that a search on learned potentials and DFT's relaxations found. A mean or a change counts from the starting surface. RPBE and rev-vdW-DF2 are single points on the r²SCAN+rVV10 structures and lattice, and of those only rev-vdW-DF2 has dispersion. The cell keeps the untreated lattice, so a modified layer can be strained. Energies have no zero-point, thermal or spin–orbit terms, and none is a barrier. Against measurements, r²SCAN+rVV10 overbound atoms on metals by a mean 12% of their bonds (28% for halogens), where RPBE erred by 5%, and its shifts of levels were off by 38%. Both missed our marks."}, {"for": ["28.6 per nm², or 2 for each (1×1) cell of the unreconstructed face"], "about": "r²SCAN+rVV10, on the lowest structures that a search on learned potentials and DFT's relaxations found. A mean or a change counts from the starting surface. RPBE and rev-vdW-DF2 are single points on the r²SCAN+rVV10 structures and lattice, and of those only rev-vdW-DF2 has dispersion. The cell keeps the untreated lattice, so a modified layer can be strained. Energies have no zero-point, thermal or spin–orbit terms, and none is a barrier. Against measurements, r²SCAN+rVV10 overbound atoms on metals by a mean 12% of their bonds (28% for halogens), where RPBE erred by 5%, and its shifts of levels were off by 38%. Both missed our marks. A rebuilt layer's shift of levels depends on the structure that its search ended in, which all the methods share. In 76 such layers a second search moved it by a mean 22% (0.24 eV) in r²SCAN+rVV10, and by up to 2 eV, with a change of sign. It moved 78 plain overlayers' shifts by a mean 4%, and seven of those by 0.05 to 0.5 eV."}], "members": [{"member": "1.2 per nm², or 1/12 for each (1×1) cell of the unreconstructed face", "r²SCAN+rVV10": 0.01, "RPBE": 0.02, "rev-vdW-DF2": 0.01}, {"member": "3.6 per nm², or 1/4 for each (1×1) cell of the unreconstructed face", "r²SCAN+rVV10": -0.01, "RPBE": 0.02, "rev-vdW-DF2": 0.02}, {"member": "4.8 per nm², or 1/3 for each (1×1) cell of the unreconstructed face", "r²SCAN+rVV10": -0.02, "RPBE": 0.02, "rev-vdW-DF2": 0.02}, {"member": "7.2 per nm², or 1/2 for each (1×1) cell of the unreconstructed face", "r²SCAN+rVV10": 0.06, "RPBE": 0.12, "rev-vdW-DF2": 0.1}, {"member": "10.7 per nm², or 3/4 for each (1×1) cell of the unreconstructed face", "r²SCAN+rVV10": 0.02, "RPBE": 0.1, "rev-vdW-DF2": 0.08}, {"member": "14.3 per nm², or 1 for each (1×1) cell of the unreconstructed face", "r²SCAN+rVV10": 0.03, "RPBE": 0.12, "rev-vdW-DF2": 0.09}, {"member": "21.5 per nm², or 3/2 for each (1×1) cell of the unreconstructed face", "r²SCAN+rVV10": 0.31, "RPBE": 0.37, "rev-vdW-DF2": 0.29}, {"member": "28.6 per nm², or 2 for each (1×1) cell of the unreconstructed face", "r²SCAN+rVV10": 0.46, "RPBE": 0.55, "rev-vdW-DF2": 0.44}], "agreement": {"margin": 0.03, "all methods": {"on_each_member's_sign": {"agree": 3, "disagree": 0, "too_close_to_tell": 5}, "on_each_pair's_order": {"agree": 19, "disagree": 0, "too_close_to_tell": 9}}, "RPBE against r²SCAN+rVV10": {"on_each_member's_sign": {"agree": 3, "disagree": 0, "too_close_to_tell": 5}, "on_each_pair's_order": {"agree": 19, "disagree": 0, "too_close_to_tell": 9}, "mean_difference": 0.0575, "mean_absolute_difference_as_percent_of_the_mean_size": 50.0, "mean_absolute_difference_in_changes_between_members_as_percent_of_their_mean_size": 19.1}, "rev-vdW-DF2 against r²SCAN+rVV10": {"on_each_member's_sign": {"agree": 3, "disagree": 0, "too_close_to_tell": 5}, "on_each_pair's_order": {"agree": 19, "disagree": 0, "too_close_to_tell": 9}, "mean_difference": 0.0237, "mean_absolute_difference_as_percent_of_the_mean_size": 29.3, "mean_absolute_difference_in_changes_between_members_as_percent_of_their_mean_size": 21.3}}}, {"quantity": "the energy to take off Mo(g), in eV", "methods_and_checks": ["r²SCAN+rVV10. Each value is one local removal from the lowest structure that a search found, with ligands from within 5 Å. What stays behind was only relaxed, so a value is an upper bound, and can jump by several eV between members with the atom that was within reach and how well its hole heals. All the methods share those structures, so their agreement doesn't make such a jump a trend in etching. None has been checked against a measurement. RPBE and rev-vdW-DF2 are single points on the r²SCAN+rVV10 structures and lattice, and of those only rev-vdW-DF2 has dispersion. The cell keeps the untreated lattice, so a modified layer can be strained. Energies have no zero-point, thermal or spin–orbit terms, and none is a barrier."], "members": [{"member": "1.2 per nm², or 1/12 for each (1×1) cell of the unreconstructed face", "note": "Bonds cut: 6 Mo–Mo and 1 Mo–H.", "r²SCAN+rVV10": 7.51, "RPBE": 6.98, "rev-vdW-DF2": 8.15}, {"member": "3.6 per nm², or 1/4 for each (1×1) cell of the unreconstructed face", "note": "Bonds cut: 6 Mo–Mo and 1 Mo–H.", "r²SCAN+rVV10": 7.56, "RPBE": 6.98, "rev-vdW-DF2": 8.17}, {"member": "4.8 per nm², or 1/3 for each (1×1) cell of the unreconstructed face", "note": "Bonds cut: 6 Mo–Mo and 1 Mo–H.", "r²SCAN+rVV10": 7.49, "RPBE": 6.91, "rev-vdW-DF2": 8.1}, {"member": "7.2 per nm², or 1/2 for each (1×1) cell of the unreconstructed face", "note": "Bonds cut: 6 Mo–Mo and 2 Mo–H.", "r²SCAN+rVV10": 7.66, "RPBE": 7.1, "rev-vdW-DF2": 8.32}, {"member": "10.7 per nm², or 3/4 for each (1×1) cell of the unreconstructed face", "note": "Bonds cut: 6 Mo–Mo and 2 Mo–H.", "r²SCAN+rVV10": 7.55, "RPBE": 6.99, "rev-vdW-DF2": 8.23}, {"member": "14.3 per nm², or 1 for each (1×1) cell of the unreconstructed face", "note": "Bonds cut: 6 Mo–Mo and 3 Mo–H.", "r²SCAN+rVV10": 7.76, "RPBE": 7.13, "rev-vdW-DF2": 8.37}, {"member": "21.5 per nm², or 3/2 for each (1×1) cell of the unreconstructed face", "note": "Bonds cut: 6 Mo–Mo and 4 Mo–H.", "r²SCAN+rVV10": 6.17, "RPBE": 5.81, "rev-vdW-DF2": 6.96}], "agreement": {"margin": 0.03, "all methods": {"on_each_member's_sign": {"agree": 7, "disagree": 0}, "on_each_pair's_order": {"agree": 16, "disagree": 0, "too_close_to_tell": 5}}, "RPBE against r²SCAN+rVV10": {"on_each_member's_sign": {"agree": 7, "disagree": 0}, "on_each_pair's_order": {"agree": 16, "disagree": 0, "too_close_to_tell": 5}, "mean_difference": -0.543, "mean_absolute_difference_as_percent_of_the_mean_size": 7.4, "mean_absolute_difference_in_changes_between_members_as_percent_of_their_mean_size": 18.0}, "rev-vdW-DF2 against r²SCAN+rVV10": {"on_each_member's_sign": {"agree": 7, "disagree": 0}, "on_each_pair's_order": {"agree": 18, "disagree": 0, "too_close_to_tell": 3}, "mean_difference": 0.657, "mean_absolute_difference_as_percent_of_the_mean_size": 8.9, "mean_absolute_difference_in_changes_between_members_as_percent_of_their_mean_size": 14.1}}}]}